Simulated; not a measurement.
{"formula": "K4SiO4", "space_group": "P2_1/c", "property": "effective masses", "method": {"name": "r²SCAN without spin–orbit coupling or phonons, as the bare bands' conductivity masses, averaged over each edge's carriers at 300 K", "program": "The DFT code and BoltzTraP2 26.3.1", "known_error": "We have no test on bands as narrow as its holes', whose masses depend strongly on the functional, and whose real carriers often hop as small polarons, while in our tests the electrons' masses of 12 semiconductors were 8% off HSE06's."}, "notes": ["A carrier's mass is the harmonic mean over directions.", "The distance to the next band is the least at one k-point, among the states within 0.1 eV of the edge.", "Values are capped at 50 mₑ. A heavier mass is only rough, and the interpolation's noise can make it far too light.", "Coordinates of k are in the reciprocal axes of the conventional cell.", "The remaining notes are on the crystal's structure and ground state.", "The gap in r²SCAN is typically 20 to 30% too narrow, by our tests."], "structure": {"cell": {"a": 10.34, "b": 6.404, "c": 10.288, "beta": 112.56}, "sites": [["K", "4e", 0.065, 0.0894, 0.2008], ["K", "4e", 0.1582, 0.6112, 0.0801], ["K", "4e", 0.3699, 0.6701, 0.8894], ["K", "4e", 0.4251, 0.1885, 0.7947], ["Si", "4e", 0.2406, 0.131, 0.9885], ["O", "4e", 0.0887, 0.2325, 0.9709], ["O", "4e", 0.219, 0.4995, 0.3434], ["O", "4e", 0.3028, 0.5244, 0.6281], ["O", "4e", 0.3538, 0.1755, 0.5104]], "relaxed_in": "r²SCAN", "starting_structure": "a measured one from the Crystallography Open Database"}, "values": {"electron_mass_mₑ": 0.51, "electron_masses_by_direction_mₑ": {"at 3° from [10−1]": 0.52, "across that direction": 0.5}, "electron_density_of_states_mass_mₑ": 0.5, "effective_density_of_conduction_states_at_300_K_per_cm3": 8.8e+18, "conduction_bottom_at": "Γ", "distance_to_the_next_conduction_band_eV": 1.32, "hole_mass_mₑ": 20, "hole_masses_by_direction_mₑ": {"along b": 8.0, "at 8° from [10−1]": "over 50", "at 7° from [101]": "over 50"}, "hole_density_of_states_mass_mₑ": 18, "effective_density_of_valence_states_at_300_K_per_cm3": 2e+21, "valence_top_at": "near k = (0.5, 0.43, 0)", "distance_to_the_next_valence_band_eV": 0.0}, "ground_state": {"method": "r²SCAN", "program": "dft", "energy_above_hull_meV_per_atom": 0, "magnetic_order": "none"}, "notes_on_the_results": {"notes": ["Holes, whose edge lies at a point near k = (0.5, 0.43, 0): 7.97 mₑ along b, 72 at 8° from [10−1] and 79 at 7° from [101], with a harmonic mean of 19.7. Their density-of-states mass, with all bands and valleys, is 18.2 mₑ. At the edge's own wavevector, the next band lies 0.01 eV lower. Among the states within 0.1 eV of the edge, that vertical distance falls to zero."]}, "run_times": {"this_property": ["r²SCAN single point with band energies, 5 runs (36 atoms, 18 k-points): from 19 s (bands at 33 k-points) to 71 s (bands at 320 k-points) on 16 vCPUs (AMD EPYC), summing to 3.9 min.", "r²SCAN single point with band energies (36 atoms, 18 k-points, bands at 1 k-point): 22 s on 4 vCPUs (AMD EPYC).", "BoltzTraP2, band interpolation and Boltzmann transport (36 atoms, 13 bands, 287 irreducible k-points): 5 s on 4 vCPUs (AMD EPYC).", "Together these used 64 vCPU-minutes."]}}